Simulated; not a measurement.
{"formula": "Ni2HfSb", "space_group": "P6_3/mmc", "property": "phonon-limited electrical resistivity", "method": {"name": "Harmonic phonons and their coupling to the electrons by linear response in r²SCAN, without spin–orbit coupling, and then the Boltzmann equation, whose result our own script scales to the converged plasma energy", "program": "dft", "known_error": "In our tests it gave 0.35 to 1.6 times the measured resistivities of 37 compounds, and typically 0.85 times."}, "notes": ["The mesh of phonons stands for a supercell 13 Å wide. The electrons' smearing of 0.4 eV, with which the phonons were calculated, can hide a weak charge-density wave. For the sums over the Fermi surface, the phonons and their coupling were interpolated onto a much denser mesh.", "The resistivity that is given without an axis is the inverse of the conductivity's mean over directions, the mean free path is a mean too, and the plasma energy a root mean square.", "In our tests on 20 superconductors, λ in r²SCAN was typically 1.5 times the value inferred from experiment."], "caution": "Some of these results are doubtful; see the notes after them.", "values": {"resistivity_300K_microohm_cm": 47, "resistivity_by_axis_300K_microohm_cm": {"a": 37, "c": 120}, "resistivity_rise_300K_percent_per_K": 0.35, "resistivity_77K_microohm_cm": 8.3, "resistivity_of_8nm_wire_along_best_of_three_axes_300K_microohm_cm": 52, "current_weighted_mean_free_path_300K_nm": 4.4, "drude_lifetime_300K_fs": 9.0, "electronic_thermal_conductivity_by_wiedemann_franz_300K_W_per_m_K": 15, "plasma_energy_eV": 3.4, "plasma_energy_by_axis_eV": {"a": 3.9, "c": 2.0}, "root_mean_square_fermi_speed_1e6_m_per_s": 0.31, "states_of_both_spins_at_fermi_level_per_eV_per_atom": 0.7, "electron_phonon_coupling_lambda": 0.48, "transport_electron_phonon_coupling": 0.52, "phonon_energy_below_which_half_of_the_transport_coupling_lies_meV": 13, "phonon_energy_below_which_half_of_the_resistivity_at_77K_lies_meV": 12}, "structure": {"cell": {"a": 4.178, "c": 8.232}, "sites": [["Ni", "4f", "1/3", "2/3", 0.5966], ["Hf", "2c", "1/3", "2/3", 0.25], ["Sb", "2a", 0, 0, 0]], "relaxed_in": "r²SCAN", "starting_structure": "a calculated one from the Materials Project"}, "ground_state": {"method": "r²SCAN", "program": "dft", "energy_above_hull_meV_per_atom": 50, "magnetic_order": "none"}, "notes_on_the_results": {"notes": ["The density of states is averaged over much less than 0.1 eV, and a mean over that range differs from it.", "In μΩ cm, the resistivity is 1207 times the transport coupling, λ_tr, over the square of the plasma energy in eV, times 0.97 for how fully 300 K excites the phonons, and times 0.90 for the rest: the current favours the states that scatter least, and the bands change within kT of the Fermi level. The rise with temperature and the value at 77 K are by Ziman's formula, which at 77 K lay 10 to 80% above the full Boltzmann equation in our tests.", "The wire is a square one along a, the best of three directions at right angles, whose walls scatter every electron diffusely. Wires in other directions may differ: in our two tests on cubic metals, they gave up to 7% more in NiAl, and about twice as much in ReO₃.", "The mean free path isn't scaled to the converged plasma energy, and its convergence with the mesh for the Fermi surface wasn't checked. With an eighth of the points on the mesh for the Fermi surface, the resistivity comes out 2% lower, and changes by up to 2% along single directions, and the wire's differs by 1%. The full mesh's density of states is within 3% of the converged one. The phonons' own mesh wasn't refined. At q = (0.5, 0, 0) and q = (0.5, 0, 0.5) in the reciprocal axes of the cell that is given, where a distortion would double the primitive cell, the phonons are merely interpolated, so an instability there could be missed.", "The remaining notes are on the crystal's structure and ground state.", "Learned potentials relaxed some other structures of this formula and put them higher, and DFT didn't calculate them, so one may still be lower."]}, "run_times": {"this_property": ["r²SCAN single point, 2 runs (8 atoms): 6 s (108 k-points) and 26 s (864 k-points) on 4 vCPUs (Intel Xeon).", "r²SCAN relaxation (8 atoms, 405 k-points, 4 steps): 10 s on 4 vCPUs (AMD EPYC 9R45).", "r²SCAN DFPT electron–phonon coupling with its ground state, Boltzmann resistivity and Eliashberg equations (8 atoms, 486 k-points, 18-point q-mesh, 9,216-point fine k- and q-mesh): 17 min on 60 vCPUs (Intel Xeon).", "Together these used 17 vCPU-hours."]}}